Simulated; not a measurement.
{"formula": "ScHf3Zn8", "space_group": "P3m1", "property": "magnetic ground state among collinear orders", "method": {"name": "r²SCAN", "program": "dft", "known_error": "On metals with no moment on V to Ni or in an f shell in our tests, it told rightly whether a magnet has a net moment or is an antiferromagnet in 4 of 7, gave moments to 7 of 18 that have no magnetic order, and made weak magnets' moments several times too large. Its competing phases and elements may have used any of our builds. Put on one zero, their energies agreed within 0.13 meV per atom in nine of ten, but about one magnetic run in fifty ended in another state."}, "notes": ["The moments are spins alone, and a site's is that within a sphere whose radius is about 0.4 of its atom's shortest bond.", "A label such as Hf1 counts that element's sites, in the structure's order.", "The values with spin–orbit coupling rest on a further run, with no atom moved and the spins started along c. All the others leave it out.", "The polarisation is averaged over about 0.1 eV.", "r²SCAN can give a metal moments that are too large, or that the real one lacks, and can choose the wrong order."], "caution": "Some of these results are doubtful; see the notes after them.", "structure": {"cell": {"a": 5.189, "c": 8.353}, "sites": [["Sc", "1a", 0, 0, 0], ["Hf", "1a", 0, 0, 0.3742], ["Hf", "1b", "1/3", "2/3", 0.5001], ["Hf", "1b", "1/3", "2/3", 0.8645], ["Zn", "1c", "2/3", "1/3", 0.4331], ["Zn", "1c", "2/3", "1/3", 0.9335], ["Zn", "3d", 0.495, 0.505, 0.1847], ["Zn", "3d", 0.8376, 0.1624, 0.684]], "relaxed_in": "r²SCAN", "starting_structure": "a calculated one from the Alexandria database"}, "values": {"magnetic_order": "ferromagnetic", "kind_of_order_is_decided_in_this_method": false, "net_moment_μB_per_formula_unit": 3.7, "magnetisation_T": 0.22, "site_moments_μB": {"Sc": 0.48, "Hf1": 0.55, "Hf2": 0.61, "Hf3": 0.53}, "spin_polarisation_at_fermi_level_percent": 19, "with_spin_orbit": {"sizes_of_spin_moments_μB": {"Sc": 0.49, "Hf": 0.57}, "net_spin_moment_μB_per_formula_unit": 3.73}, "without_it_on_the_same_k_points": {"sizes_of_spin_moments_μB": {"Sc": 0.49, "Hf": 0.58}, "net_spin_moment_μB_per_formula_unit": 3.78}, "list_of_orders": [{"order": "parallel spins", "energy_meV_per_magnetic_atom": 0}, {"order": "spins opposed in all of the Hf1–Sc pairs at 3.13 Å, none of the Hf1–Hf2 pairs at 3.18 Å, half of the Hf2–Sc pairs at 5.14 Å and none of the Hf1–Hf2 pairs at 6.08 Å (0.3 μB on Sc)", "energy_meV_per_magnetic_atom": 1.9}, {"order": "spins opposed in 1/3 of the Hf1–Hf2 pairs at 3.18 Å and all at 6.08 Å (0.1 μB on Sc and 0.2 to 0.6 μB on Hf)", "energy_meV_per_magnetic_atom": 6.1}]}, "ground_state": {"method": "r²SCAN", "program": "dft", "energy_above_hull_meV_per_atom": 26}, "notes_on_the_results": {"notes": ["By their coarse meshes of k-points, the list's energies can be several meV off.", "The magnetic order is undecided, since the lowest states are too close to rank with confidence. One of them has opposed spins and no net moment, and the values are for another.", "This is the lowest state found from 34 collinear starts. The list's distances and energies, per Sc or Hf atom, are from rougher runs with fewer k-points, on the structure relaxed from parallel spins. With the two compared states relaxed and with the full k-points, the best other state lies 2.7 meV per Sc or Hf atom higher. The list leaves out further states, from +7.3 up."]}}